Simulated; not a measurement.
{"formula": "Ni3Ir", "space_group": "Imm2", "property": "Mössbauer parameters", "of": {"nucleus": "193Ir"}, "method": {"name": "r²SCAN", "program": "dft", "known_error": "These runs use the DFT code's usual PAW data, as the ground state did."}, "notes": ["The hyperfine field rests on the calculated magnetic order, leaves out its orbital and dipolar parts, which can be as large, and isn't given as a value. It has hardly been tested at this nucleus, and may be several times off.", "Spin–orbit coupling is left out, which can move the gradients at and beside Ir. In our tests it moved some heavy elements' by next to nothing, and Bi's in Bi₂Se₃ by over half.", "The gradients are those of the magnetic state, whose order, uneven filling of the orbitals or slight distortion can give a site a gradient or an asymmetry that the structure's symmetry forbids.", "Where the asymmetry is near 1, the signs and Vzz's axis say little.", "The remaining notes are on the crystal's structure and ground state.", "r²SCAN can give a metal moments that are too large, or that the real one lacks, and can choose the wrong order."], "values": {"sites": {"Ir": {"isomer_shift_mm_per_s": 1.07, "quadrupole_splitting_mm_per_s": -0.76, "Vzz_1e21_V_per_m2": -4.36, "asymmetry": 0.92, "Vzz_axis": "along a (towards a neighbouring Ir)", "contact_hyperfine_field_T": null}}}, "structure": {"cell": {"a": 2.59, "b": 8.237, "c": 4.368}, "sites": [["Ni", "2a", 0, 0, 0], ["Ni", "4d", 0, 0.2517, 0.3409], ["Ir", "2b", 0, 0.5, 0.9973]], "relaxed_in": "r²SCAN", "starting_structure": "a calculated one from the Alexandria database"}, "ground_state": {"method": "r²SCAN", "program": "dft", "energy_above_hull_meV_per_atom": 48, "magnetic_order": "ferromagnetic"}, "notes_on_the_results": {"notes": ["The parameters are for atoms at rest. Velocities are for the γ ray of 73 keV. The splitting has the sign of eQVzz, for the ground level's tabulated quadrupole moment Q of +751 mb (Stone, IAEA, INDC(NDS)-0833, 2021).", "At Ir the calculation gives a contact hyperfine field of −31.4 T, counted as positive along the crystal's net spin moment.", "By Löwdin's projections in the DFT code, Ir's d orbitals hold 8.03 electrons, and dxy + dx²−y² − (dxz + dyz)/2 − dz² is +0.14, with z along the axis of Vzz. These counts move charge from anions to cations, so they compare only between sites with like neighbours, and to about 0.03 electron. A positive imbalance makes Vzz more positive, but uneven p orbitals, which aren't counted, often outweigh it.", "The isomer shift is against Ir metal, from the density at the nucleus by a straight line that is fitted to the measured shifts of 7 sites. So few sites make the known error itself unsure, and five of them are complex ions, which we calculated in salts of our own choice.", "The remaining notes are on the crystal's structure and ground state.", "Another structure of this formula, one from Alexandria in space group Pnma, lies 34 meV per atom below the crystal."]}, "run_times": {"this_property": ["r²SCAN single point with electric field gradients (4 atoms, 21,952 k-points, spin-polarised): 3.9 min on 16 vCPUs (Intel Xeon).", "r²SCAN single point with electric field gradients on a coarser k-mesh as a check (4 atoms, 8,640 k-points, spin-polarised): 74 s on 16 vCPUs (Intel Xeon).", "r²SCAN single point (4 atoms, 5,184 k-points, spin-polarised): 2.2 min on 16 vCPUs (Intel Xeon).", "Together these used 2.0 vCPU-hours."]}}